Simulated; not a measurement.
{"formula": "Al2Si4O11", "space_group": "P-1", "property": "point defect", "of": {"defect": "P on Si's site", "site": ["Si", "2i", 0.2324, 0.5103, 0.7021]}, "method": {"name": "DD-RSH-CAM supercell at one k-point, with the atoms held where r²SCAN+rVV10 left them after a search in PBEsol, and corrected for its size", "program": "VASP 6.6.1, with our DFT code for the band gap and the permittivities, and pydefect 0.10.1 for the correction", "known_error": "Seventeen donors' levels were 0.19 eV from measured ones on average, but the six deeper than 0.1 eV were 0.4 off and the worst 1.7."}, "notes": ["Only the nearest neighbours are listed, so longer bonds may be left out.", "In our tests on nine oxides of Zn, Cd or main-group metals, DD-RSH-CAM's gap was always wider than the measured one, by 0.7 eV on average. So this gap may be too wide, and levels may lie nearer one edge or both than is given.", "The remaining notes are on the crystal's structure and ground state.", "The gap in r²SCAN+rVV10 is typically 20 to 30% too narrow, by our tests."], "caution": "Some of these results are doubtful; see the notes after them.", "structure": {"cell": {"a": 5.182, "b": 5.189, "c": 9.364, "alpha": 85.86, "beta": 79.27, "gamma": 61.36}, "sites": [["Al", "2i", 0.1879, 0.1873, -0.0002], ["Si", "2i", 0.2324, 0.5103, 0.7021], ["Si", "2i", 0.4129, 0.137, 0.2993], ["O", "1a", 0, 0, 0], ["O", "2i", 0.0613, 0.2812, 0.3687], ["O", "2i", 0.1163, 0.4895, 0.8749], ["O", "2i", 0.3998, 0.1813, 0.6319], ["O", "2i", 0.461, 0.6432, 0.6755], ["O", "2i", 0.449, 0.0757, 0.1259]], "relaxed_in": "r²SCAN+rVV10", "starting_structure": "a measured one from the Crystallography Open Database"}, "values": {"host_band_gap_eV": 9.13, "stable_charges": [1, -1], "transition_levels": [{"charges": "+1/-1", "above_valence_band_eV": 7.08, "below_conduction_band_eV": 2.05}]}, "ground_state": {"method": "r²SCAN+rVV10", "program": "our DFT code", "energy_above_hull_meV_per_atom": 56, "magnetic_order": "none"}, "notes_on_the_results": {"notes": ["Charges from +1 to −1 were calculated, in a supercell of 68 atoms whose images lie 10.4 Å apart. There, at one mean-value k-point, away from Γ, VASP relaxed ten defect structures with PBEsol, and then, with r²SCAN+rVV10, the best at each charge that the defect held. A relaxation stops, often at its first step in the second functional, once it is predicted to gain under 4 meV more in the first or 8 meV in the second, and that gain is counted. One that runs out of steps may have up to 50 meV left. The size correction (after Kumagai and Oba) uses a static permittivity of 4.1 to 5.8 by axis. Of two sites it is on the one that is lowest at a charge of +1, by 0.02 eV in PBEsol. Its other charges were started only there, and on another site its levels may differ.", "VASP then ran DD-RSH-CAM on three of the defect's structures and on the perfect cell, with the atoms held. Those are the states that were stable in r²SCAN or might become so, and the hybrid hasn't tested any other charge. The valence-band top is the perfect cell's highest level, moved by r²SCAN's step from its k-point to the true top, and the gap of 9.1 eV is DD-RSH-CAM's by our DFT code. DD-RSH-CAM's share of exact exchange falls from 100% at short range to 42% at long range, which is the inverse of the crystal's electronic permittivity, and is half way between at 0.3 Å.", "As the Fermi level rises through the gap, the defect's charge goes from +1 to −1. (+1/−1) lies 7.08 eV above the valence-band top and 2.05 eV below the conduction-band bottom. It takes more than one electron at once (negative U), and there the charge 0 lies 0.32 eV higher.", "Counting from the valence-band top, the study from r²SCAN+rVV10's energies, in HSE06's gap of 6.1 eV, has (+1/−1) at 4.50 eV. That puts (+1/−1) 1.62 eV below HSE06's conduction-band bottom.", "At a charge of +1, it has 4 O at 1.54 Å, where Si had 4 O at 1.62 Å. At a charge of −1, it has 3 O at 1.67 to 1.74 Å, where Si had 4 O at 1.62 Å (of which 1 O is now 2.09 Å away), and lies 0.5 Å off the site, and 2 O atoms have moved 0.7 to 0.8 Å off their sites.", "At a charge of −1, DD-RSH-CAM leaves a force of 1.3 eV/Å, net of any in the perfect cell, on an atom, so that state might gain up to some tenths of an eV by relaxing."]}, "run_times": {"this_property": ["Our DFT code, r²SCAN DFPT permittivity and Born charges with their ground state (17 atoms, 60 k-points, further k-points of its own for the field's response): 35 s on 16 vCPUs (Intel Xeon).", "Our DFT code, RPA@r²SCAN dielectric matrix at one q-point with its ground state (17 atoms, 4 k-points, 905 empty bands, 150 eV screening cutoff): 14 s on 16 vCPUs (AMD EPYC).", "Our DFT code, DD-RSH-CAM single point (17 atoms, 30 k-points): 57 s on 16 vCPUs (Intel Xeon).", "Our DFT code, DD-RSH-CAM's screened stand-in single point with band energies (17 atoms, 30 k-points, bands at 1 k-point): 67 s on 16 vCPUs (AMD EPYC).", "Our DFT code, r²SCAN single point (17 atoms, 60 k-points): 8 s on 4 vCPUs (AMD EPYC).", "Our DFT code, r²SCAN single point (17 atoms, 196 k-points): 7 s on 16 vCPUs (AMD EPYC).", "Our DFT code, r²SCAN single point with band energies, 2 runs (17 atoms): 7 s (60 k-points, bands at 132 k-points) and 7 s (108 k-points, bands at 4 k-points) on 16 vCPUs (AMD EPYC).", "Our DFT code, r²SCAN single point with band energies (17 atoms, 60 k-points, bands at 7 k-points): 7 s on 4 vCPUs (AMD EPYC).", "Our DFT code, HSE06 single point with band energies (17 atoms, 30 k-points, bands at 1 k-point): 54 s on 16 vCPUs (AMD EPYC).", "Our DFT code, r²SCAN DFPT Γ-point phonons, permittivity and Born charges with their ground state (17 atoms, 60 k-points, further k-points of its own for the field's response): 27 s on 16 vCPUs (AMD EPYC).", "pydefect, finite-size charge corrections, 11 runs: 2 to 3 s each on 4 vCPUs, summing to 27 s.", "Its runs, timed or not, include those on the perfect crystal, and the semilocal search for the defect's structures."]}}